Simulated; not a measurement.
{"formula": "HoMgIn", "space_group": "P-62m", "property": "relaxed structure and formation energy", "method": {"name": "r²SCAN", "program": "our DFT code", "known_error": "On compounds of trivalent lanthanides with 4f in the core in our tests, it missed measured volumes by 1.5% and five formation enthalpies by 0.1 eV per atom on average. Its competing phases and elements may have used one too. Put on one zero, their energies agreed within 0.13 meV per atom in nine of ten, but about one magnetic run in fifty ended in another state."}, "notes": ["A learned potential took the relaxation's first steps, and DFT finished it. No distortion of lower symmetry was looked for, except any that an order of spins or orbitals brings, so the crystal may be unstable against one.", "The hull is built from a list of measured and predicted phases of these elements, in the same method. Most of those were relaxed by a learned potential and then loosely by DFT, which in a few left the potential's cell as it was.", "The states at the Fermi level are averaged over about 0.1 eV.", "A label such as In1 counts that element's sites, in the structure's order.", "Ho is calculated as trivalent, with its 4f electrons held in the core, so their moment and levels are left out. Its PAW file is pslibrary's, regenerated with an added f projector that was set by agreement with VASP.", "Holding 4f in the core leaves false steps in formation energy from one lanthanide to the next. The energy above the hull mostly cancels these steps. A frozen 4f shell overstates the lanthanides' contraction. In our r²SCAN tests against measured cells, insulators' volumes were typically 2% too large with Pr or Nd and 1 to 2% too small with Dy to Tm, against 0.5% too large with Y, La or Lu."], "caution": "Some of these results are doubtful; see the notes after them.", "values": {"formation_energy_eV_per_atom": -0.5, "energy_above_hull_meV_per_atom": 0, "band_gap_eV": 0.0, "states_at_fermi_level_per_eV_per_atom": 0.13, "unenhanced_sommerfeld_coefficient_mJ_per_K2_per_mol_of_atoms": 0.3, "density_g_per_cm3": 6.75, "volume_Å3_per_atom": 24.93, "magnetic_order_without_4f_moments": "none", "dimensions_of_bonding": 3, "is_polar": false, "nearest_neighbours_Å": {"Mg–In": 2.89, "Ho–In": 3.21}, "neighbours": {"Ho": "5 In (4 at 3.21 and 1 at 3.25 Å), 6 Mg (2 at 3.35 and 4 at 3.65 Å) and 4 Ho at 3.83 Å", "Mg": "4 In (2 at 2.89 and 2 at 2.94 Å), 2 Mg at 3.12 Å and 6 Ho (2 at 3.35 and 4 at 3.65 Å)", "In1": "6 Mg at 2.94 Å and 3 Ho at 3.25 Å", "In2": "3 Mg at 2.89 Å and 6 Ho at 3.21 Å"}, "lowest_mixture_of_other_formulas": [{"formula": "Ho5MgIn3", "space_group": "P6_3/mcm", "share_of_atoms": 0.429, "formation_energy_eV_per_atom": -0.489, "structure_is_from": "OQMD"}, {"formula": "HoMgIn2", "space_group": "P4/mmm", "share_of_atoms": 0.381, "formation_energy_eV_per_atom": -0.506, "structure_is_from": "OQMD"}, {"formula": "Mg", "share_of_atoms": 0.191}], "energy_above_that_mixture_meV_per_atom": -97}, "structure": {"cell": {"a": 7.469, "c": 4.644}, "sites": [["Ho", "3f", 0.4349, 0, 0], ["Mg", "3g", 0.7585, 0, 0.5], ["In", "1a", 0, 0, 0], ["In", "2d", "1/3", "2/3", 0.5]], "relaxed_in": "r²SCAN", "before_relaxation": {"source": "a calculated one from the Materials Project", "space_group": "P-62m", "cell": {"a": 7.468, "c": 4.645}, "sites": [["Ho", "3f", 0.4343, 0, 0], ["Mg", "3g", 0.7575, 0, 0.5], ["In", "1a", 0, 0, 0], ["In", "2d", "1/3", "2/3", 0.5]]}}, "measured": ["The measured magnetic order is antiferromagnetic, by magnetic susceptibility, at low temperature (Kraft et al., Zeitschrift für Naturforschung, 2004). The calculation holds the 4f electrons of Ho in the core, and so leaves out their moments.", "The measured Néel temperature is 12 ± 1 K, by magnetic susceptibility (Kraft et al., Zeitschrift für Naturforschung, 2004). The calculation holds the 4f electrons of Ho in the core, and so leaves out their moments.", "A real order can be non-collinear, or repeat over a longer distance than any of the few arrangements that are calculated."], "notes_on_the_results": {"notes": ["The formation energy is relative to hcp Ho (taken without spin, though weak 5d moments would lower it by about 20 meV per atom), hcp Mg and tetragonal In.", "Learned potentials relaxed some other structures of this formula and put them higher, and DFT didn't calculate them, so one may still be lower. The nearest is in space group P6_3/mmc, and is estimated to lie about 15 meV per atom higher.", "The relaxed crystal is itself among the listed phases, one from the Materials Project, and the Materials Project or the COD lists a sample in its space group.", "No lower state came from starting with parallel spins.", "Its electrons could fill whole bands, but these overlap the next by at least 0.75 eV."]}, "run_times": {"relaxation_and_ground_state": ["The learned potential PET-OMat, first guess at the structure, which DFT may not use (9 atoms): 9 s on 4 vCPUs (AMD EPYC).", "Our DFT code, r²SCAN single point, 5 runs (9 atoms): from 12 s (200 k-points, light settings) to 24 s (200 k-points, spin-polarised, light settings) on 4 vCPUs (AMD EPYC), summing to 97 s.", "Our DFT code, r²SCAN relaxation (9 atoms, 200 k-points, 4 steps): 23 s on 4 vCPUs (AMD EPYC).", "Our DFT code, r²SCAN single point with band energies (9 atoms, 243 k-points, bands at 108 k-points): 13 s on 16 vCPUs (AMD EPYC).", "Together these used 12 vCPU-minutes."]}}